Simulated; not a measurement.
{"property": "binding energies and charge levels of a defect pair", "host": "4H-SiC", "formula": "SiC", "space_group": "P6_3mc", "defect": "Be on a site of Si next to Ti on a site of Si", "symbol": "Be_Si–Ti_Si", "method": "The defects' values and the gaps are calculated by DFT, and not measured. The main ones are the hybrid HSE06's, with r²SCAN's beside them where those were obtained. The program is the DFT code, a plane-wave PAW code, at 420 eV, with one mean-value k-point in each supercell. In every functional the cell is held at r²SCAN's lattice, and the host's sites and the distances between them are r²SCAN's. At each charge r²SCAN relaxed many starts in the small cell (sites, bonds made or broken, spins and random moves), and the best of those in the main cell. HSE06 then relaxed the best few at the charges that might be stable, with further starts where a carrier might settle on one atom. In the main cell the lowest states' energies add r²SCAN's change from that k-point to a 2×2×2 mesh. Charged cells have Kumagai and Oba's correction (Phys. Rev. B 89, 195205), by our own code, with the static permittivity. Band edges are the perfect crystal's in the same functional, a hybrid's from a coarse mesh plus r²SCAN's change to a fine one, and they aren't shifted to the measured gap. As a check of the size, r²SCAN's lowest structures were relaxed again in the large cell. There is no spin–orbit coupling, dispersion term or vibrational energy. Each run's spin is collinear and fixed. Open shells with no net spin were tried only on dangling bonds in a covalent crystal, or where some moments had turned over by themselves. Holes on separate anions were mostly tried only with parallel spins, so their net spin is undecided.", "known_error": "Against 60 measured levels of pairs, most of them in Si and none a deep one in an oxide, this method's HSE06 missed by 0.09 eV on average and by at most 0.42, so close levels or spins may be in the wrong order, and 14 of the 60 came out metastable or at or beyond a band's edge. Against 18 measured binding energies HSE06 missed by 0.21 eV on average and by at most 0.74, nearly always binding too strongly. Other functionals' values weren't checked against measurements. Levels in wide-gap oxides and nitrides are probably less sure, since they move with the share of exact exchange. The large cell moved about 95% of r²SCAN's levels and bindings by 0.09 eV or less, though it tends to move a layered host's further. Searching 61 defects again, with three times the random moves, found a lower state in HSE06 for 5 of them, by 0.2 to 0.5 eV, and at 7 of 183 stable charges.", "definitions": "The two parts are nearest neighbours of their kinds of site, and an interstitial lies beside its partner or on an atom beside it. A binding energy is the separate parts' energy less the pair's, so it's positive where they attract. At a fixed charge the parts share it in the cheapest way that their counted states allow, which may leave a hole (h⁺) or an electron (e⁻) to the crystal. At a given Fermi level each has its own stable charge, and electrons come and go at that level. A neutral defect is the lowest of its neutral state and its charged ones with their carriers given to the crystal, at the band's edge or self-trapped. Each charge has the lowest sites, shape and spin that were found for it, so a level may join states on unlike sites. Levels are thermodynamic. Stable charges, structures and unlabelled values are HSE06's. A level at or just beyond an edge is of a localised state, and may lie inside the real gap, above all where HSE06's is too narrow. Another functional's values are for the same charges, from its own valence band, and may lie outside its own gap. They're left out where no such state was obtained in it, or its lowest isn't counted. A state isn't counted if a carrier has over 30% of its weight spread on the far half of the atoms, so shallow, hydrogen-like levels are missing, and such a donor or acceptor shows as charged across the gap. Nor is one in which the host breaks down at an extreme charge, by joining its anions with more holes than the parts bring or by further atoms leaving their sites, though most that have a milder charge's shape do count, as do most pairs with v_O at +2. Such states weren't searched in full. A state's energy is its cell's less the perfect cell's, with its electrons exchanged at the valence band's top and no reservoir for its atoms. Its nearest atoms are in Å from its middle. An atom's moment is the spin in its share of the cell, which can be a neighbour's dangling bond's. A small v is a vacancy.", "notes_with_values_in_HSE06_unless_they_name_another_method": ["Some of these results are doubtful; see the notes after them."], "band_gap_eV": {"HSE06": 3.14, "r2SCAN": 2.6}, "binding_energies": {"at_fixed_charge": [{"reaction": "Be_Si(0) + Ti_Si(0) → Be_Si–Ti_Si(0)", "binding_eV": {"HSE06": 0.22, "r2SCAN": 0.2, "r2SCAN_in_the_large_cell": 0.18}}, {"reaction": "Be_Si(-1) + Ti_Si(0) → Be_Si–Ti_Si(-1)", "binding_eV": {"HSE06": 0.14, "r2SCAN": 0.14, "r2SCAN_in_the_large_cell": 0.15}}, {"reaction": "Be_Si(-2) + Ti_Si(0) → Be_Si–Ti_Si(-2)", "binding_eV": {"HSE06": 0.22, "r2SCAN": 0.21, "r2SCAN_in_the_large_cell": 0.22}}], "by_fermi_level_in_HSE06": [{"fermi_level": "the valence band's top", "reaction": "Be_Si(0) + Ti_Si(0) → Be_Si–Ti_Si(0)", "binding_eV": {"HSE06": 0.22}}, {"fermi_level": "mid-gap", "reaction": "Be_Si(-2) + Ti_Si(0) → Be_Si–Ti_Si(-2)", "binding_eV": {"HSE06": 0.22}}, {"fermi_level": "the conduction band's bottom", "reaction": "Be_Si(-2) + Ti_Si(-1) → Be_Si–Ti_Si(-2) + e⁻", "binding_eV": {"HSE06": 0.1}}], "between_neutral_defects_in_HSE06": {"binding_eV": {"HSE06": 0.22}, "with_their_carriers_in_the_crystal": []}, "further_apart_in_r2SCAN": {"charge": -2, "about": "Some pairings beyond nearest neighbours, on the nearest pair's kinds of site, each relaxed once at its spin, with no search. A negative energy means that it's bound more strongly.", "pairings": [{"sites_apart_Å": 4.36, "energy_above_the_nearest_pair_eV": {"r2SCAN": 0.14}}, {"sites_apart_Å": 4.36, "energy_above_the_nearest_pair_eV": {"r2SCAN": 0.16}}]}}, "stable_charges_in_HSE06": [0, -1, -2], "charge_transition_levels": [{"transition": "(0/-1)", "above_valence_band_eV": {"HSE06": 0.43, "r2SCAN": 0.21, "r2SCAN_in_the_large_cell": 0.2}, "below_conduction_band_in_HSE06_eV": 2.71}, {"transition": "(-1/-2)", "above_valence_band_eV": {"HSE06": 1.04, "r2SCAN": 0.75, "r2SCAN_in_the_large_cell": 0.73}, "below_conduction_band_in_HSE06_eV": 2.1}], "parts_alone": {"Be_Si": {"stable_charges_in_HSE06": [0, -1, -2], "charge_transition_levels": [{"transition": "(0/-1)", "above_valence_band_eV": {"HSE06": 0.35, "r2SCAN": 0.15, "r2SCAN_in_the_large_cell": 0.17}, "below_conduction_band_in_HSE06_eV": 2.79}, {"transition": "(-1/-2)", "above_valence_band_eV": {"HSE06": 1.13, "r2SCAN": 0.82, "r2SCAN_in_the_large_cell": 0.81}, "below_conduction_band_in_HSE06_eV": 2.01}]}, "Ti_Si": {"stable_charges_in_HSE06": [0, -1], "charge_transition_levels": [{"transition": "(0/-1)", "above_valence_band_eV": {"HSE06": 3.02, "r2SCAN": 2.75, "r2SCAN_in_the_large_cell": 2.72}, "below_conduction_band_in_HSE06_eV": 0.12}]}}, "states": [{"method": "HSE06, with r²SCAN's change to the finer mesh in its energy", "charge": 2, "stable_for_fermi_levels_eV": null, "net_spin_μB": 0, "structure": "One Ti lies on a 4-fold site of Si, with 4 C at 1.99 to 2.05 Å. One Be lies on a 4-fold site of Si, with 3 C at 1.72 to 1.99 Å. Those two atoms are 2.75 Å apart.", "energy_eV": {"HSE06": -1313.279}, "of_which_Kumagai_Oba_correction_eV": 0.498}, {"method": "HSE06, with r²SCAN's change to the finer mesh in its energy", "charge": 1, "stable_for_fermi_levels_eV": null, "net_spin_μB": 1, "structure": "One Ti lies on a 4-fold site of Si, with 4 C at 1.98 to 2.07 Å. One Be lies on a 4-fold site of Si, with 4 C at 1.73 to 2.16 Å. Those two atoms are 2.85 Å apart. Its largest moments, in μB, are 0.47 on C.", "energy_eV": {"HSE06": -1313.729}, "of_which_Kumagai_Oba_correction_eV": 0.133}, {"method": "HSE06, with r²SCAN's change to the finer mesh in its energy", "charge": 0, "stable_for_fermi_levels_eV": [0.0, 0.43], "net_spin_μB": 2, "structure": "One Be lies on a 4-fold site of Si, with 4 C at 1.79 to 2.06 Å. One Ti lies on a 4-fold site of Si, with 4 C at 1.99 to 2.06 Å. Those two atoms are 2.82 Å apart. Its largest moments, in μB, are 0.44 on C, 0.43 on C, 0.29 on C, 0.12 on Be and 0.10 on Ti.", "energy_eV": {"HSE06": -1314.095}, "of_which_Kumagai_Oba_correction_eV": 0, "nearest_atoms": ["Be 0.69 0.40 -1.16", "Ti -0.69 -0.40 1.16", "C -0.75 -0.43 -1.81", "C 0.98 0.56 0.60", "C -2.38 0.52 0.65", "C -0.74 -2.32 0.65", "C 0.81 2.32 -1.86", "C 2.42 -0.46 -1.86", "C -0.73 -0.42 3.22"], "next_state_found": {"method": "HSE06, with r²SCAN's change to the finer mesh in its energy", "higher_by_eV": {"HSE06": 0.09}, "net_spin_μB": 0, "structure": "One Be lies on a 4-fold site of Si, with 4 C at 1.76 to 2.11 Å. One Ti lies on a 4-fold site of Si, with 4 C at 1.99 to 2.05 Å. Those two atoms are 2.82 Å apart. Its largest moments, in μB, are 0.45 on C and -0.45 on C. With opposed moments it may be a broken-symmetry stand-in, in which case the true spin state and the gaps to other spins may differ."}}, {"method": "HSE06, with r²SCAN's change to the finer mesh in its energy", "charge": -1, "stable_for_fermi_levels_eV": [0.43, 1.04], "net_spin_μB": 1, "structure": "One Be lies on a 4-fold site of Si, with 4 C at 1.81 to 2.25 Å. One Ti lies on a 4-fold site of Si, with 4 C at 1.95 to 2.06 Å. Those two atoms are 2.87 Å apart. Its largest moments, in μB, are 0.56 on C.", "energy_eV": {"HSE06": -1313.67}, "of_which_Kumagai_Oba_correction_eV": 0.176, "nearest_atoms": ["Be 0.77 0.33 -1.16", "Ti -0.77 -0.33 1.16", "C 2.29 -0.35 -1.86", "C 0.86 0.60 0.64", "C -0.81 -0.35 -1.83", "C -2.45 0.61 0.62", "C -0.79 -2.26 0.62", "C -0.79 -0.35 3.23", "C 0.75 2.46 -1.91"], "next_state_found": {"method": "HSE06, with r²SCAN's change to the finer mesh in its energy", "higher_by_eV": {"HSE06": 0.04}, "net_spin_μB": 1, "structure": "One Ti lies on a 4-fold site of Si, with 4 C at 1.97 to 2.03 Å. One Be lies on a 4-fold site of Si, with 4 C at 1.82 to 2.22 Å. Those two atoms are 2.88 Å apart. Its largest moments, in μB, are 0.54 on C."}}, {"method": "HSE06, with r²SCAN's change to the finer mesh in its energy", "charge": -2, "stable_for_fermi_levels_eV": [1.04, 3.14], "net_spin_μB": 0, "structure": "One Be lies on a 4-fold site of Si, with 4 C at 1.88 to 1.92 Å. One Ti lies on a 4-fold site of Si, with 4 C at 1.92 to 2.09 Å. Those two atoms are 2.95 Å apart.", "energy_eV": {"HSE06": -1312.626}, "of_which_Kumagai_Oba_correction_eV": 0.674, "nearest_atoms": ["Be 0.76 0.44 -1.19", "Ti -0.76 -0.44 1.19", "C 2.29 -0.47 -1.80", "C 0.74 2.22 -1.80", "C 0.85 0.49 0.73", "C -0.82 -0.47 -1.76", "C -0.79 -2.38 0.67", "C -2.46 0.51 0.67", "C -0.80 -0.46 3.27"], "next_state_found": {"method": "HSE06, with r²SCAN's change to the finer mesh in its energy", "higher_by_eV": {"HSE06": 0.06}, "net_spin_μB": 0, "structure": "One Ti lies on a 4-fold site of Si, with 4 C at 1.94 to 2.03 Å. One Be lies on a 4-fold site of Si, with 4 C at 1.89 to 1.92 Å. Those two atoms are 3.06 Å apart."}}, {"method": "HSE06, with r²SCAN's change to the finer mesh in its energy", "charge": -3, "stable_for_fermi_levels_eV": null, "net_spin_μB": 1, "structure": "One Ti lies on a 4-fold site of Si, with 5 C at 1.94 to 2.83 Å. One Be lies on a 4-fold site of Si, with 4 C at 1.86 to 1.95 Å. Those two atoms are 2.84 Å apart. Its largest moments, in μB, are 0.77 on Ti.", "energy_eV": {"HSE06": -1308.785}, "of_which_Kumagai_Oba_correction_eV": 1.497}], "search": {"charges_tried": [-4, -3, -2, -1, 0, 1, 2, 3, 4], "r2SCAN_relaxations_in_the_small_cell": 495, "r2SCAN_relaxations_in_the_main_cell": 56, "HSE06_relaxations": 20}, "host_crystal": {"lattice": "relaxed in r²SCAN", "primitive_cell_Å": ["3.0775 0.0000 0.0000", "-1.5388 2.6652 0.0000", "0.0000 0.0000 10.0765"], "atoms_Å": ["Si 0.0000 0.0000 10.0762", "Si 0.0000 0.0000 5.0380", "Si 0.0000 1.7768 2.5194", "Si 1.5388 0.8884 7.5577", "C 0.0000 0.0000 1.8885", "C 0.0000 0.0000 6.9268", "C 0.0000 1.7768 4.4143", "C 1.5388 0.8884 9.4526"], "static_permittivity_in_r2SCAN_xx_yy_zz": [9.7, 9.7, 10.4], "supercells": {"small": {"atoms": 96, "nearest_image_Å": 10.7}, "main": {"atoms": 160, "nearest_image_Å": 12.3, "matrix": [[0, 4, 0], [2, -1, -1], [-5, -2, 0]], "k_point": [0.188, 0.145, 0.25]}, "large": {"atoms": 320, "nearest_image_Å": 15.9}}}, "notes_on_the_results": {"notes_with_values_in_HSE06_unless_they_name_another_method": ["Be_Si–Ti_Si(0) has another spin within 0.1 eV, so its spin is undecided.", "Be_Si(0) has another spin within 0.1 eV, so its spin is undecided."]}, "run_times": ["search of many r²SCAN relaxations, four at a time, in the small cell, 12 runs (96 atoms): 632 to 1,253 s each on 16 vCPUs (AMD EPYC).", "r²SCAN relaxation, in the main cell, 60 runs: 28 to 179 s each on 8 vCPUs (AMD EPYC).", "HSE06 band edges, in the primitive cell (8 atoms): 8 s on 32 vCPUs (AMD EPYC).", "r²SCAN band edges, in the primitive cell, 2 runs (8 atoms): 6 to 10 s each on 32 vCPUs (AMD EPYC).", "HSE06 relaxation, in the main cell, 21 runs: 5 to 16 s each on one H100.", "r²SCAN single point, in the main cell on 2×2×2 k-points, 38 runs: 34 to 116 s each on 16 vCPUs (AMD EPYC, Intel Xeon).", "r²SCAN single point, in the main cell, 15 runs: 18 to 73 s each on 8 vCPUs (AMD EPYC, Intel Xeon).", "r²SCAN relaxation, in the large cell: 31 s on 32 vCPUs (AMD EPYC).", "r²SCAN relaxation, in the large cell, 3 runs: 5 to 7 s each on one H100."]}